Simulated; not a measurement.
{"formula": "Ba3Ag4In4", "space_group": "C2/m", "property": "Bader charges", "method": {"name": "r²SCAN, with Bader's analysis of the density", "program": "our DFT code", "known_error": "In our tests on over 100 crystals, our DFT code's and VASP's mean charges of an element differed by 0.01 e in the median, and by about 0.3 e at most, in perchlorates, where our DFT code's match a calculation with all the electrons."}, "notes": ["Sites are numbered by element in the order of the structure's list, and are given only where an element's atoms differ by 0.05 e or more.", "A Bader charge is not an oxidation state: in a salt it's usually smaller, and in an alloy it also counts how the atoms share the space.", "Our own script averages the atoms' charges, and gives any maximum of the density on a bond between two like atoms of a non-metal or metalloid to those atoms.", "Electrons between the atoms, as in an electride, count as an atom's unless the density has a maximum there."], "values": {"mean_charges_e": {"Ba": 1.27, "Ag": -0.65, "In": -0.3}, "charges_of_unlike_sites_e": {"Ag1": -0.57, "Ag2": -0.72, "In1": -0.03, "In2": -0.58}, "mean_basin_volumes_Å3": {"Ba": 29.9, "Ag": 28.8, "In": 32.1}}, "structure": {"cell": {"a": 28.313, "b": 4.659, "c": 5.089, "beta": 96.78}, "sites": [["Ba", "2a", 0, 0, 0], ["Ba", "4i", 0.1502, 0, 0.6222], ["Ag", "4i", 0.2521, 0, 0.3323], ["Ag", "4i", 0.3993, 0, 0.93], ["In", "4i", 0.2953, 0, 0.8667], ["In", "4i", 0.4477, 0, 0.4652]], "relaxed_in": "r²SCAN", "starting_structure": "a calculated one from the Alexandria database"}, "ground_state": {"method": "r²SCAN", "program": "our DFT code", "energy_above_hull_meV_per_atom": 55, "magnetic_order": "none"}, "notes_on_the_results": {"notes": ["The remaining notes are on the crystal's structure and ground state.", "The crystal's relaxation began in space group P-1 with 11 atoms in the primitive cell, and ended within 0.03 Å of the higher symmetry of space group C2/m."]}, "run_times": {"this_property": ["Our DFT code, r²SCAN single point with Bader charges (11 atoms, 270 k-points): 34 s on 16 vCPUs (Intel Xeon)."]}}